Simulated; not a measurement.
{"material": "amorphous In₀.₇Er₀.₃O₁.₅ on GaN", "family": "amorphous insulators on GaN and silicon carbide", "design": {"channel": "GaN", "host": "In", "guest": "Er", "share": 0.3, "nitrogen": 0}, "what": "one periodic stack of amorphous In₀.₇Er₀.₃O₁.₅ and GaN(0001), with two interfaces", "formula": "Er14Ga120In32H18N120O78", "method": "Quenched from the melt with the learned potential PET-MAD, and partly relaxed in r²SCAN (our DFT code) with the channel's inner planes held. The barriers use this stack's line-up, HSE06 edges for the channel, and dielectric-dependent PBE0 edges for the vibrating glass. The channel is two mirrored halves, whose backs are capped with hydrogen and face each other across a gap.", "check_against_measurements": {"summary": "Barriers for holes were compared with 18 photoemission values from three groups, mostly of simple oxides on GaN. A change of insulator within one group's values was 0.63 eV off, against 1.03 eV for predicting no change, but among the metal oxides alone it was hardly better than predicting no change. Barriers for electrons failed the same check (1.6 eV off, no better than no change), and oxynitrides, the interface's own dipole and the other properties are unchecked.", "properties": {"barrier for holes": {"bar": "missed, with an error in a change of 0.63 eV, where 0.5 was allowed and predicting no change gives 1.03", "least_change_taken_as_resolved": "0.65 eV"}}, "failed": {"barrier for electrons": "an error in a change of 1.63 eV, against a bar of 0.50 and 1.60 for predicting no change"}}, "known_limit": "Against 12 measured cases on GaN and SiC, ten of this method's conduction edges were within about 0.8 eV, as often high as low. MgO's was about 3 eV too low, and that of an oxide of Al and Ti 1.5 eV too high. So a change in the barrier for electrons between insulators was no better than predicting none. Where our DFT code holds a lanthanide's 4f shell in the core, it uses pslibrary's PAW files with an added f projector. That projector was set by agreement with VASP, so a repeat in VASP isn't wholly independent.", "caveats": ["The learned potential treated Er as Y. DFT has Er with its 4f shell in the core, so the edges leave out any 4f levels.", "By our own rule, a cell is partly crystallised if its cations' strongest Bragg peak is over half a perfect crystal's. Glassy ones have 0.15 to 0.4 of it, and some lie between.", "The hybrid's gaps of these glasses can miss those of real films by about 2 eV either way. Silica's is 9.9 eV against a measured 8.9 (Afanas'ev and Stesmans, 2000), and MgO's barriers on GaN are 2.3 eV for holes and 0.1 for electrons, against a measured 1.2 and 2.8 (Supardan and colleagues, 2019)."], "quench_ps": 13.8, "partly_crystallised": false, "strongest_bragg_peak_of_the_cations": 0.323, "barriers_ev": {"electrons": -1.354, "holes": 1.55}, "r2scan_gap_at_one_k_point_ev": 1.204, "largest_force_left_ev_angstrom": 0.047, "structure_from_learned_potential": {"lattice_angstrom": [[9.567, 5.524, 0.0], [-9.567, 5.524, 0.0], [0.0, 0.0, 47.85]], "sites_fractional": [["Ga", 0.9992, 0.5037, 0.586], ["Ga", 0.1672, 0.8337, 0.5869], ["Ga", 0.9971, 0.9986, 0.5858], ["Ga", 0.1696, 0.3323, 0.5873], ["Ga", 0.3321, 0.6664, 0.5881], ["Ga", 0.3315, 0.1623, 0.5856], ["Ga", 0.5003, 0.4935, 0.5885], ["Ga", 0.6647, 0.8277, 0.587], ["Ga", 0.5033, 0.9999, 0.5869], ["Ga", 0.6674, 0.3303, 0.5854], ["Ga", 0.8318, 0.6679, 0.5848], ["Ga", 0.8368, 0.1688, 0.5861], ["N", 0.1673, 0.6671, 0.5733], ["N", 0.3352, 0.9977, 0.5729], ["N", 0.1655, 0.1659, 0.5729], ["N", 0.3347, 0.4995, 0.5744], ["N", 0.4991, 0.8309, 0.5732], ["N", 0.4993, 0.3297, 0.5729], ["N", 0.6625, 0.662, 0.5727], ["N", 0.83, 0.9979, 0.5731], ["N", 0.6692, 0.1653, 0.5725], ["N", 0.8322, 0.4999, 0.5724], ["N", 0.0011, 0.8339, 0.5725], ["N", 0.0042, 0.3368, 0.5736], ["Ga", 0.1674, 0.667, 0.5326], ["Ga", 0.3338, 0.9995, 0.5324], ["Ga", 0.1665, 0.1669, 0.5322], ["Ga", 0.3339, 0.5003, 0.5332], ["Ga", 0.4998, 0.8329, 0.5327], ["Ga", 0.5, 0.3335, 0.5324], ["Ga", 0.6654, 0.6659, 0.5323], ["Ga", 0.8324, 0.9993, 0.5324], ["Ga", 0.6667, 0.1661, 0.5321], ["Ga", 0.8332, 0.4999, 0.5319], ["Ga", 0.0006, 0.8336, 0.5321], ["Ga", 0.0009, 0.3339, 0.5326], ["N", 0.0, 0.5, 0.5187], ["N", 0.1667, 0.8333, 0.5187], ["N", 0.0, 0.0, 0.5187], ["N", 0.1667, 0.3333, 0.5187], ["N", 0.3333, 0.6667, 0.5187], ["N", 0.3333, 0.1667, 0.5187], ["N", 0.5, 0.5, 0.5187], ["N", 0.6667, 0.8333, 0.5187], ["N", 0.5, 0.0, 0.5187], ["N", 0.6667, 0.3333, 0.5187], ["N", 0.8333, 0.6667, 0.5187], ["N", 0.8333, 0.1667, 0.5187], ["Ga", 0.0, 0.5, 0.4778], ["Ga", 0.1667, 0.8333, 0.4778], ["Ga", 0.0, 0.0, 0.4778], ["Ga", 0.1667, 0.3333, 0.4778], ["Ga", 0.3333, 0.6667, 0.4778], ["Ga", 0.3333, 0.1667, 0.4778], ["Ga", 0.5, 0.5, 0.4778], ["Ga", 0.6667, 0.8333, 0.4778], ["Ga", 0.5, 0.0, 0.4778], ["Ga", 0.6667, 0.3333, 0.4778], ["Ga", 0.8333, 0.6667, 0.4778], ["Ga", 0.8333, 0.1667, 0.4778], ["N", 0.1667, 0.6667, 0.4644], ["N", 0.3333, 1.0, 0.4644], ["N", 0.1667, 0.1667, 0.4644], ["N", 0.3333, 0.5, 0.4644], ["N", 0.5, 0.8333, 0.4644], ["N", 0.5, 0.3333, 0.4644], ["N", 0.6667, 0.6667, 0.4644], ["N", 0.8333, 1.0, 0.4644], ["N", 0.6667, 0.1667, 0.4644], ["N", 0.8333, 0.5, 0.4644], ["N", 0.0, 0.8333, 0.4644], ["N", 1.0, 0.3333, 0.4644], ["Ga", 0.1667, 0.6667, 0.4235], ["Ga", 0.3333, 1.0, 0.4235], ["Ga", 0.1667, 0.1667, 0.4235], ["Ga", 0.3333, 0.5, 0.4235], ["Ga", 0.5, 0.8333, 0.4235], ["Ga", 0.5, 0.3333, 0.4235], ["Ga", 0.6667, 0.6667, 0.4235], ["Ga", 0.8333, 1.0, 0.4235], ["Ga", 0.6667, 0.1667, 0.4235], ["Ga", 0.8333, 0.5, 0.4235], ["Ga", 0.0, 0.8333, 0.4235], ["Ga", 1.0, 0.3333, 0.4235], ["N", 0.0, 0.5, 0.4102], ["N", 0.1667, 0.8333, 0.4102], ["N", 0.0, 0.0, 0.4102], ["N", 0.1667, 0.3333, 0.4102], ["N", 0.3333, 0.6667, 0.4102], ["N", 0.3333, 0.1667, 0.4102], ["N", 0.5, 0.5, 0.4102], ["N", 0.6667, 0.8333, 0.4102], ["N", 0.5, 0.0, 0.4102], ["N", 0.6667, 0.3333, 0.4102], ["N", 0.8333, 0.6667, 0.4102], ["N", 0.8333, 0.1667, 0.4102], ["Ga", 0.0, 0.5, 0.3693], ["Ga", 0.1667, 0.8333, 0.3693], ["Ga", 0.0, 0.0, 0.3693], ["Ga", 0.1667, 0.3333, 0.3693], ["Ga", 0.3333, 0.6667, 0.3693], ["Ga", 0.3333, 0.1667, 0.3693], ["Ga", 0.5, 0.5, 0.3693], ["Ga", 0.6667, 0.8333, 0.3693], ["Ga", 0.5, 0.0, 0.3693], ["Ga", 0.6667, 0.3333, 0.3693], ["Ga", 0.8333, 0.6667, 0.3693], ["Ga", 0.8333, 0.1667, 0.3693], ["N", 0.1667, 0.6667, 0.3559], ["N", 0.3333, 1.0, 0.3559], ["N", 0.1667, 0.1667, 0.3559], ["N", 0.3333, 0.5, 0.3559], ["N", 0.5, 0.8333, 0.3559], ["N", 0.5, 0.3333, 0.3559], ["N", 0.6667, 0.6667, 0.3559], ["N", 0.8333, 1.0, 0.3559], ["N", 0.6667, 0.1667, 0.3559], ["N", 0.8333, 0.5, 0.3559], ["N", 0.0, 0.8333, 0.3559], ["N", 1.0, 0.3333, 0.3559], ["H", 0.3333, 1.0, 0.3346], ["H", 0.1667, 0.1667, 0.3346], ["H", 0.3333, 0.5, 0.3346], ["H", 0.5, 0.8333, 0.3346], ["H", 0.6667, 0.6667, 0.3346], ["H", 0.6667, 0.1667, 0.3346], ["H", 0.8333, 0.5, 0.3346], ["H", 0.0, 0.8333, 0.3346], ["H", 1.0, 0.3333, 0.3346], ["Ga", 0.9987, 0.5018, 0.9997], ["Ga", 0.1668, 0.8368, 0.0018], ["Ga", 0.9997, 0.0016, 0.9989], ["Ga", 0.1659, 0.3369, 0.0021], ["Ga", 0.3281, 0.6675, 0.9991], ["Ga", 0.3368, 0.1657, 0.0001], ["Ga", 0.495, 0.4987, 0.9998], ["Ga", 0.6612, 0.8314, 0.9994], ["Ga", 0.5005, 0.9986, 0.0005], ["Ga", 0.6665, 0.3319, 0.0], ["Ga", 0.8304, 0.6662, 0.9992], ["Ga", 0.8332, 0.1666, 0.9998], ["N", 0.163, 0.6672, 0.0138], ["N", 0.3352, 0.0007, 0.0144], ["N", 0.1676, 0.1668, 0.0131], ["N", 0.3334, 0.5032, 0.0139], ["N", 0.4973, 0.8314, 0.0137], ["N", 0.5005, 0.335, 0.0131], ["N", 0.6641, 0.665, 0.0129], ["N", 0.8311, 0.9984, 0.0126], ["N", 0.6671, 0.1667, 0.0136], ["N", 0.8318, 0.5013, 0.013], ["N", 0.9956, 0.8334, 0.0131], ["N", 0.9969, 0.3348, 0.0139], ["Ga", 0.1665, 0.6663, 0.0542], ["Ga", 0.3341, 0.0004, 0.0546], ["Ga", 0.1668, 0.1661, 0.0539], ["Ga", 0.3341, 0.5012, 0.0543], ["Ga", 0.4997, 0.8328, 0.054], ["Ga", 0.5002, 0.3338, 0.0539], ["Ga", 0.6665, 0.6665, 0.0537], ["Ga", 0.833, 0.9996, 0.0536], ["Ga", 0.6669, 0.1667, 0.0541], ["Ga", 0.8334, 0.5004, 0.0538], ["Ga", 0.9989, 0.8333, 0.0539], ["Ga", 0.9991, 0.3336, 0.0543], ["N", 0.0, 0.5, 0.0677], ["N", 0.1667, 0.8333, 0.0677], ["N", 0.0, 0.0, 0.0677], ["N", 0.1667, 0.3333, 0.0677], ["N", 0.3333, 0.6667, 0.0677], ["N", 0.3333, 0.1667, 0.0677], ["N", 0.5, 0.5, 0.0677], ["N", 0.6667, 0.8333, 0.0677], ["N", 0.5, 0.0, 0.0677], ["N", 0.6667, 0.3333, 0.0677], ["N", 0.8333, 0.6667, 0.0677], ["N", 0.8333, 0.1667, 0.0677], ["Ga", 0.0, 0.5, 0.1086], ["Ga", 0.1667, 0.8333, 0.1086], ["Ga", 0.0, 0.0, 0.1086], ["Ga", 0.1667, 0.3333, 0.1086], ["Ga", 0.3333, 0.6667, 0.1086], ["Ga", 0.3333, 0.1667, 0.1086], ["Ga", 0.5, 0.5, 0.1086], ["Ga", 0.6667, 0.8333, 0.1086], ["Ga", 0.5, 0.0, 0.1086], ["Ga", 0.6667, 0.3333, 0.1086], ["Ga", 0.8333, 0.6667, 0.1086], ["Ga", 0.8333, 0.1667, 0.1086], ["N", 0.1667, 0.6667, 0.1219], ["N", 0.3333, 1.0, 0.1219], ["N", 0.1667, 0.1667, 0.1219], ["N", 0.3333, 0.5, 0.1219], ["N", 0.5, 0.8333, 0.1219], ["N", 0.5, 0.3333, 0.1219], ["N", 0.6667, 0.6667, 0.1219], ["N", 0.8333, 1.0, 0.1219], ["N", 0.6667, 0.1667, 0.1219], ["N", 0.8333, 0.5, 0.1219], ["N", 0.0, 0.8333, 0.1219], ["N", 1.0, 0.3333, 0.1219], ["Ga", 0.1667, 0.6667, 0.1628], ["Ga", 0.3333, 1.0, 0.1628], ["Ga", 0.1667, 0.1667, 0.1628], ["Ga", 0.3333, 0.5, 0.1628], ["Ga", 0.5, 0.8333, 0.1628], ["Ga", 0.5, 0.3333, 0.1628], ["Ga", 0.6667, 0.6667, 0.1628], ["Ga", 0.8333, 1.0, 0.1628], ["Ga", 0.6667, 0.1667, 0.1628], ["Ga", 0.8333, 0.5, 0.1628], ["Ga", 0.0, 0.8333, 0.1628], ["Ga", 1.0, 0.3333, 0.1628], ["N", 0.0, 0.5, 0.1762], ["N", 0.1667, 0.8333, 0.1762], ["N", 0.0, 0.0, 0.1762], ["N", 0.1667, 0.3333, 0.1762], ["N", 0.3333, 0.6667, 0.1762], ["N", 0.3333, 0.1667, 0.1762], ["N", 0.5, 0.5, 0.1762], ["N", 0.6667, 0.8333, 0.1762], ["N", 0.5, 0.0, 0.1762], ["N", 0.6667, 0.3333, 0.1762], ["N", 0.8333, 0.6667, 0.1762], ["N", 0.8333, 0.1667, 0.1762], ["Ga", 0.0, 0.5, 0.2171], ["Ga", 0.1667, 0.8333, 0.2171], ["Ga", 0.0, 0.0, 0.2171], ["Ga", 0.1667, 0.3333, 0.2171], ["Ga", 0.3333, 0.6667, 0.2171], ["Ga", 0.3333, 0.1667, 0.2171], ["Ga", 0.5, 0.5, 0.2171], ["Ga", 0.6667, 0.8333, 0.2171], ["Ga", 0.5, 0.0, 0.2171], ["Ga", 0.6667, 0.3333, 0.2171], ["Ga", 0.8333, 0.6667, 0.2171], ["Ga", 0.8333, 0.1667, 0.2171], ["N", 0.1667, 0.6667, 0.2305], ["N", 0.3333, 1.0, 0.2305], ["N", 0.1667, 0.1667, 0.2305], ["N", 0.3333, 0.5, 0.2305], ["N", 0.5, 0.8333, 0.2305], ["N", 0.5, 0.3333, 0.2305], ["N", 0.6667, 0.6667, 0.2305], ["N", 0.8333, 1.0, 0.2305], ["N", 0.6667, 0.1667, 0.2305], ["N", 0.8333, 0.5, 0.2305], ["N", 0.0, 0.8333, 0.2305], ["N", 1.0, 0.3333, 0.2305], ["H", 0.3333, 1.0, 0.2518], ["H", 0.1667, 0.1667, 0.2518], ["H", 0.3333, 0.5, 0.2518], ["H", 0.5, 0.8333, 0.2518], ["H", 0.6667, 0.6667, 0.2518], ["H", 0.6667, 0.1667, 0.2518], ["H", 0.8333, 0.5, 0.2518], ["H", 0.0, 0.8333, 0.2518], ["H", 1.0, 0.3333, 0.2518], ["Er", 0.1876, 0.1896, 0.941], ["Er", 0.6432, 0.113, 0.8199], ["O", 0.1658, 0.7606, 0.7731], ["O", 0.311, 0.2252, 0.6817], ["O", 0.687, 0.7472, 0.8478], ["O", 0.6551, 0.4404, 0.6775], ["O", 0.6317, 0.4029, 0.9013], ["In", 0.6063, 0.5786, 0.7653], ["O", 0.5083, 0.0037, 0.9623], ["O", 0.3171, 0.6722, 0.7343], ["In", 0.4336, 0.2264, 0.7679], ["In", 0.6716, 0.166, 0.9385], ["O", 0.5214, 0.9022, 0.8566], ["O", 0.9957, 0.5092, 0.9606], ["O", 0.758, 0.1142, 0.6883], ["O", 0.9037, 0.9158, 0.7777], ["O", 0.008, 0.8139, 0.8142], ["O", 0.162, 0.343, 0.9643], ["O", 0.8315, 0.674, 0.6231], ["In", 0.3701, 0.8665, 0.7571], ["O", 0.4386, 0.5626, 0.6872], ["Er", 0.2098, 0.8394, 0.8172], ["O", 0.8505, 0.257, 0.8496], ["O", 0.7916, 0.9866, 0.9024], ["O", 0.1779, 0.6673, 0.8447], ["O", 0.8465, 0.2932, 0.9091], ["In", 0.321, 0.802, 0.8758], ["O", 0.2311, 0.8156, 0.6931], ["O", 0.4368, 0.9104, 0.8004], ["In", 0.7338, 0.9379, 0.7642], ["In", 0.0076, 0.3501, 0.9408], ["O", 0.6578, 0.8164, 0.6255], ["O", 0.9861, 0.5064, 0.625], ["O", 0.5639, 0.7315, 0.7767], ["O", 0.2748, 0.9673, 0.8572], ["O", 0.7813, 0.5223, 0.8521], ["Er", 0.8288, 0.86, 0.9341], ["O", 0.8709, 0.4019, 0.8008], ["O", 0.839, 0.1758, 0.9611], ["O", 0.2171, 0.8202, 0.9092], ["In", 0.7604, 0.3483, 0.8757], ["O", 0.1954, 0.3158, 0.735], ["O", 0.0163, 0.4499, 0.7408], ["O", 0.1682, 0.834, 0.6254], ["O", 0.1082, 0.9599, 0.7384], ["In", 0.3404, 0.9889, 0.9389], ["O", 0.5187, 0.0038, 0.6252], ["O", 0.6768, 0.7079, 0.7266], ["In", 0.9976, 0.8275, 0.6458], ["O", 0.5123, 0.4338, 0.8004], ["O", 0.3317, 0.6724, 0.6268], ["O", 0.3226, 0.1529, 0.6238], ["In", 0.5858, 0.1046, 0.7116], ["O", 0.1281, 0.3191, 0.9081], ["O", 0.6507, 0.8135, 0.961], ["In", 0.8755, 0.8921, 0.823], ["O", 0.003, 0.0126, 0.9599], ["In", 0.4857, 0.6405, 0.6455], ["Er", 0.3425, 0.8573, 0.652], ["Er", 0.0476, 0.4506, 0.8272], ["O", 0.8533, 0.1785, 0.6248], ["O", 0.991, 0.9939, 0.6241], ["Er", 0.5134, 0.7628, 0.819], ["O", 0.5727, 0.9321, 0.7371], ["O", 0.6027, 0.2361, 0.788], ["O", 0.9432, 0.7849, 0.9069], ["In", 0.8333, 0.4326, 0.7596], ["In", 0.0124, 0.3554, 0.6436], ["O", 0.9314, 0.6558, 0.6759], ["In", 0.243, 0.0085, 0.7033], ["In", 0.3675, 0.3833, 0.7088], ["O", 0.5082, 0.0967, 0.9095], ["O", 0.8276, 0.6638, 0.9591], ["In", 0.5109, 0.7441, 0.7119], ["O", 0.4864, 0.4952, 0.9601], ["O", 0.4504, 0.0769, 0.6788], ["In", 0.6936, 0.4262, 0.814], ["Er", 0.9523, 0.1747, 0.877], ["O", 0.5079, 0.3986, 0.7398], ["In", 0.6232, 0.8275, 0.8823], ["Er", 0.0732, 0.6149, 0.7059], ["In", 0.9855, 0.7816, 0.7667], ["O", 0.3933, 0.6738, 0.8982], ["O", 0.1324, 0.335, 0.8505], ["Er", 0.034, 0.6954, 0.9368], ["O", 0.1657, 0.3224, 0.6273], ["O", 0.6703, 0.3321, 0.9613], ["Er", 0.495, 0.2652, 0.6522], ["O", 0.0281, 0.4124, 0.6845], ["O", 0.9929, 0.014, 0.8571], ["In", 0.0918, 0.923, 0.8801], ["O", 0.1662, 0.8554, 0.9639], ["O", 0.7322, 0.9739, 0.8099], ["O", 0.9114, 0.6248, 0.7328], ["O", 0.5868, 0.237, 0.8476], ["In", 0.0816, 0.1129, 0.7571], ["O", 0.902, 0.1246, 0.7475], ["O", 0.0825, 0.9824, 0.6756], ["In", 0.4665, 0.6615, 0.9406], ["In", 0.7582, 0.6042, 0.704], ["In", 0.2039, 0.4862, 0.7557], ["Er", 0.6907, 0.0036, 0.6482], ["In", 0.9111, 0.2581, 0.7154], ["O", 0.3923, 0.5752, 0.8415], ["In", 0.628, 0.5533, 0.8714], ["O", 0.7409, 0.2901, 0.7282], ["O", 0.6284, 0.6659, 0.9094], ["O", 0.4133, 0.3751, 0.8675], ["In", 0.8109, 0.5037, 0.6446], ["In", 0.2904, 0.4691, 0.8791], ["O", 0.1952, 0.4483, 0.7967], ["Er", 0.4225, 0.1811, 0.8794], ["O", 0.4037, 0.062, 0.7387], ["O", 0.3434, 0.161, 0.9616], ["O", 0.515, 0.8269, 0.6729], ["O", 0.7846, 0.5813, 0.7803], ["Er", 0.3081, 0.363, 0.8203], ["O", 0.2458, 0.1835, 0.7874], ["O", 0.3124, 0.6681, 0.9614], ["O", 0.4962, 0.4762, 0.6269], ["In", 0.6487, 0.4851, 0.9407], ["O", 0.6711, 0.3247, 0.6238], ["O", 0.2283, 0.0931, 0.9055], ["In", 0.1611, 0.1489, 0.6469]]}, "structure_after_r2scan": {"lattice_angstrom": [[9.567, 5.524, 0.0], [-9.567, 5.524, 0.0], [0.0, 0.0, 47.85]], "sites_fractional": [["Ga", 0.9983, 0.5031, 0.5859], ["Ga", 0.1682, 0.8336, 0.5869], ["Ga", 0.9978, 0.9986, 0.5858], ["Ga", 0.1696, 0.3321, 0.5871], ["Ga", 0.3322, 0.6666, 0.5881], ["Ga", 0.3324, 0.163, 0.5856], ["Ga", 0.5007, 0.4941, 0.5885], ["Ga", 0.6652, 0.8287, 0.5871], ["Ga", 0.5031, 0.9996, 0.587], ["Ga", 0.6663, 0.3296, 0.5854], ["Ga", 0.832, 0.6681, 0.5847], ["Ga", 0.8362, 0.1677, 0.586], ["N", 0.1671, 0.6666, 0.5734], ["N", 0.3357, 0.9981, 0.5731], ["N", 0.1661, 0.1661, 0.5729], ["N", 0.3349, 0.4998, 0.5745], ["N", 0.4992, 0.8311, 0.5734], ["N", 0.4995, 0.3303, 0.5729], ["N", 0.663, 0.6629, 0.5729], ["N", 0.8308, 0.9979, 0.5731], ["N", 0.6688, 0.165, 0.5727], ["N", 0.8314, 0.4994, 0.5725], ["N", 0.002, 0.8338, 0.5727], ["N", 0.0038, 0.3363, 0.5737], ["Ga", 0.1674, 0.667, 0.5325], ["Ga", 0.334, 0.9996, 0.5324], ["Ga", 0.1667, 0.1669, 0.5322], ["Ga", 0.334, 0.5004, 0.5331], ["Ga", 0.4998, 0.833, 0.5327], ["Ga", 0.5, 0.3336, 0.5323], ["Ga", 0.6654, 0.666, 0.5323], ["Ga", 0.8325, 0.9993, 0.5323], ["Ga", 0.6666, 0.166, 0.5321], ["Ga", 0.833, 0.4999, 0.5319], ["Ga", 0.0008, 0.8336, 0.5321], ["Ga", 0.0009, 0.3339, 0.5325], ["N", 0.0, 0.5, 0.5187], ["N", 0.1667, 0.8333, 0.5187], ["N", 0.0, 0.0, 0.5187], ["N", 0.1667, 0.3333, 0.5187], ["N", 0.3333, 0.6667, 0.5187], ["N", 0.3333, 0.1667, 0.5187], ["N", 0.5, 0.5, 0.5187], ["N", 0.6667, 0.8333, 0.5187], ["N", 0.5, 0.0, 0.5187], ["N", 0.6667, 0.3333, 0.5187], ["N", 0.8333, 0.6667, 0.5187], ["N", 0.8333, 0.1667, 0.5187], ["Ga", 0.0, 0.5, 0.4778], ["Ga", 0.1667, 0.8333, 0.4778], ["Ga", 0.0, 0.0, 0.4778], ["Ga", 0.1667, 0.3333, 0.4778], ["Ga", 0.3333, 0.6667, 0.4778], ["Ga", 0.3333, 0.1667, 0.4778], ["Ga", 0.5, 0.5, 0.4778], ["Ga", 0.6667, 0.8333, 0.4778], ["Ga", 0.5, 0.0, 0.4778], ["Ga", 0.6667, 0.3333, 0.4778], ["Ga", 0.8333, 0.6667, 0.4778], ["Ga", 0.8333, 0.1667, 0.4778], ["N", 0.1667, 0.6667, 0.4644], ["N", 0.3333, 1.0, 0.4644], ["N", 0.1667, 0.1667, 0.4644], ["N", 0.3333, 0.5, 0.4644], ["N", 0.5, 0.8333, 0.4644], ["N", 0.5, 0.3333, 0.4644], ["N", 0.6667, 0.6667, 0.4644], ["N", 0.8333, 1.0, 0.4644], ["N", 0.6667, 0.1667, 0.4644], ["N", 0.8333, 0.5, 0.4644], ["N", 0.0, 0.8333, 0.4644], ["N", 1.0, 0.3333, 0.4644], ["Ga", 0.1667, 0.6667, 0.4235], ["Ga", 0.3333, 1.0, 0.4235], ["Ga", 0.1667, 0.1667, 0.4235], ["Ga", 0.3333, 0.5, 0.4235], ["Ga", 0.5, 0.8333, 0.4235], ["Ga", 0.5, 0.3333, 0.4235], ["Ga", 0.6667, 0.6667, 0.4235], ["Ga", 0.8333, 1.0, 0.4235], ["Ga", 0.6667, 0.1667, 0.4235], ["Ga", 0.8333, 0.5, 0.4235], ["Ga", 0.0, 0.8333, 0.4235], ["Ga", 1.0, 0.3333, 0.4235], ["N", 0.0, 0.5, 0.4102], ["N", 0.1667, 0.8333, 0.4102], ["N", 0.0, 0.0, 0.4102], ["N", 0.1667, 0.3333, 0.4102], ["N", 0.3333, 0.6667, 0.4102], ["N", 0.3333, 0.1667, 0.4102], ["N", 0.5, 0.5, 0.4102], ["N", 0.6667, 0.8333, 0.4102], ["N", 0.5, 0.0, 0.4102], ["N", 0.6667, 0.3333, 0.4102], ["N", 0.8333, 0.6667, 0.4102], ["N", 0.8333, 0.1667, 0.4102], ["Ga", 0.0, 0.5, 0.3693], ["Ga", 0.1667, 0.8333, 0.3693], ["Ga", 0.0, 0.0, 0.3693], ["Ga", 0.1667, 0.3333, 0.3693], ["Ga", 0.3333, 0.6667, 0.3693], ["Ga", 0.3333, 0.1667, 0.3693], ["Ga", 0.5, 0.5, 0.3693], ["Ga", 0.6667, 0.8333, 0.3693], ["Ga", 0.5, 0.0, 0.3693], ["Ga", 0.6667, 0.3333, 0.3693], ["Ga", 0.8333, 0.6667, 0.3693], ["Ga", 0.8333, 0.1667, 0.3693], ["N", 0.1667, 0.6667, 0.3559], ["N", 0.3333, 1.0, 0.3559], ["N", 0.1667, 0.1667, 0.3559], ["N", 0.3333, 0.5, 0.3559], ["N", 0.5, 0.8333, 0.3559], ["N", 0.5, 0.3333, 0.3559], ["N", 0.6667, 0.6667, 0.3559], ["N", 0.8333, 1.0, 0.3559], ["N", 0.6667, 0.1667, 0.3559], ["N", 0.8333, 0.5, 0.3559], ["N", 0.0, 0.8333, 0.3559], ["N", 1.0, 0.3333, 0.3559], ["H", 0.3333, 1.0, 0.3346], ["H", 0.1667, 0.1667, 0.3346], ["H", 0.3333, 0.5, 0.3346], ["H", 0.5, 0.8333, 0.3346], ["H", 0.6667, 0.6667, 0.3346], ["H", 0.6667, 0.1667, 0.3346], ["H", 0.8333, 0.5, 0.3346], ["H", 0.0, 0.8333, 0.3346], ["H", 1.0, 0.3333, 0.3346], ["Ga", 0.9998, 0.5034, 0.9993], ["Ga", 0.1675, 0.8374, 0.0017], ["Ga", 0.0003, 0.0026, 0.9987], ["Ga", 0.1671, 0.3378, 0.0018], ["Ga", 0.3295, 0.6684, 0.999], ["Ga", 0.3369, 0.1666, 1.0], ["Ga", 0.4963, 0.4993, 0.9997], ["Ga", 0.6632, 0.8327, 0.9992], ["Ga", 0.5016, 0.9996, 0.0004], ["Ga", 0.6673, 0.3328, 0.9999], ["Ga", 0.8322, 0.6679, 0.999], ["Ga", 0.8342, 0.1682, 0.9998], ["N", 0.1644, 0.6681, 0.0136], ["N", 0.336, 0.0017, 0.0141], ["N", 0.168, 0.1675, 0.0129], ["N", 0.3345, 0.5038, 0.0137], ["N", 0.4989, 0.8325, 0.0134], ["N", 0.5011, 0.3353, 0.013], ["N", 0.6656, 0.6661, 0.0126], ["N", 0.8324, 0.9999, 0.0125], ["N", 0.668, 0.1678, 0.0135], ["N", 0.833, 0.5024, 0.0127], ["N", 0.9969, 0.8349, 0.0129], ["N", 0.9986, 0.3367, 0.0135], ["Ga", 0.1666, 0.6664, 0.0542], ["Ga", 0.3342, 0.0005, 0.0545], ["Ga", 0.1668, 0.1663, 0.0539], ["Ga", 0.3341, 0.5012, 0.0543], ["Ga", 0.4998, 0.833, 0.054], ["Ga", 0.5002, 0.3338, 0.054], ["Ga", 0.6667, 0.6666, 0.0537], ["Ga", 0.8331, 0.9998, 0.0537], ["Ga", 0.6669, 0.1668, 0.0542], ["Ga", 0.8336, 0.5006, 0.0538], ["Ga", 0.9989, 0.8335, 0.054], ["Ga", 0.9994, 0.334, 0.0542], ["N", 0.0, 0.5, 0.0677], ["N", 0.1667, 0.8333, 0.0677], ["N", 0.0, 0.0, 0.0677], ["N", 0.1667, 0.3333, 0.0677], ["N", 0.3333, 0.6667, 0.0677], ["N", 0.3333, 0.1667, 0.0677], ["N", 0.5, 0.5, 0.0677], ["N", 0.6667, 0.8333, 0.0677], ["N", 0.5, 0.0, 0.0677], ["N", 0.6667, 0.3333, 0.0677], ["N", 0.8333, 0.6667, 0.0677], ["N", 0.8333, 0.1667, 0.0677], ["Ga", 0.0, 0.5, 0.1086], ["Ga", 0.1667, 0.8333, 0.1086], ["Ga", 0.0, 0.0, 0.1086], ["Ga", 0.1667, 0.3333, 0.1086], ["Ga", 0.3333, 0.6667, 0.1086], ["Ga", 0.3333, 0.1667, 0.1086], ["Ga", 0.5, 0.5, 0.1086], ["Ga", 0.6667, 0.8333, 0.1086], ["Ga", 0.5, 0.0, 0.1086], ["Ga", 0.6667, 0.3333, 0.1086], ["Ga", 0.8333, 0.6667, 0.1086], ["Ga", 0.8333, 0.1667, 0.1086], ["N", 0.1667, 0.6667, 0.1219], ["N", 0.3333, 1.0, 0.1219], ["N", 0.1667, 0.1667, 0.1219], ["N", 0.3333, 0.5, 0.1219], ["N", 0.5, 0.8333, 0.1219], ["N", 0.5, 0.3333, 0.1219], ["N", 0.6667, 0.6667, 0.1219], ["N", 0.8333, 1.0, 0.1219], ["N", 0.6667, 0.1667, 0.1219], ["N", 0.8333, 0.5, 0.1219], ["N", 0.0, 0.8333, 0.1219], ["N", 1.0, 0.3333, 0.1219], ["Ga", 0.1667, 0.6667, 0.1628], ["Ga", 0.3333, 1.0, 0.1628], ["Ga", 0.1667, 0.1667, 0.1628], ["Ga", 0.3333, 0.5, 0.1628], ["Ga", 0.5, 0.8333, 0.1628], ["Ga", 0.5, 0.3333, 0.1628], ["Ga", 0.6667, 0.6667, 0.1628], ["Ga", 0.8333, 1.0, 0.1628], ["Ga", 0.6667, 0.1667, 0.1628], ["Ga", 0.8333, 0.5, 0.1628], ["Ga", 0.0, 0.8333, 0.1628], ["Ga", 1.0, 0.3333, 0.1628], ["N", 0.0, 0.5, 0.1762], ["N", 0.1667, 0.8333, 0.1762], ["N", 0.0, 0.0, 0.1762], ["N", 0.1667, 0.3333, 0.1762], ["N", 0.3333, 0.6667, 0.1762], ["N", 0.3333, 0.1667, 0.1762], ["N", 0.5, 0.5, 0.1762], ["N", 0.6667, 0.8333, 0.1762], ["N", 0.5, 0.0, 0.1762], ["N", 0.6667, 0.3333, 0.1762], ["N", 0.8333, 0.6667, 0.1762], ["N", 0.8333, 0.1667, 0.1762], ["Ga", 0.0, 0.5, 0.2171], ["Ga", 0.1667, 0.8333, 0.2171], ["Ga", 0.0, 0.0, 0.2171], ["Ga", 0.1667, 0.3333, 0.2171], ["Ga", 0.3333, 0.6667, 0.2171], ["Ga", 0.3333, 0.1667, 0.2171], ["Ga", 0.5, 0.5, 0.2171], ["Ga", 0.6667, 0.8333, 0.2171], ["Ga", 0.5, 0.0, 0.2171], ["Ga", 0.6667, 0.3333, 0.2171], ["Ga", 0.8333, 0.6667, 0.2171], ["Ga", 0.8333, 0.1667, 0.2171], ["N", 0.1667, 0.6667, 0.2305], ["N", 0.3333, 1.0, 0.2305], ["N", 0.1667, 0.1667, 0.2305], ["N", 0.3333, 0.5, 0.2305], ["N", 0.5, 0.8333, 0.2305], ["N", 0.5, 0.3333, 0.2305], ["N", 0.6667, 0.6667, 0.2305], ["N", 0.8333, 1.0, 0.2305], ["N", 0.6667, 0.1667, 0.2305], ["N", 0.8333, 0.5, 0.2305], ["N", 0.0, 0.8333, 0.2305], ["N", 1.0, 0.3333, 0.2305], ["H", 0.3333, 1.0, 0.2518], ["H", 0.1667, 0.1667, 0.2518], ["H", 0.3333, 0.5, 0.2518], ["H", 0.5, 0.8333, 0.2518], ["H", 0.6667, 0.6667, 0.2518], ["H", 0.6667, 0.1667, 0.2518], ["H", 0.8333, 0.5, 0.2518], ["H", 0.0, 0.8333, 0.2518], ["H", 1.0, 0.3333, 0.2518], ["Er", 0.1829, 0.1853, 0.9408], ["Er", 0.6305, 0.0996, 0.8222], ["O", 0.1698, 0.7665, 0.7745], ["O", 0.3142, 0.2258, 0.6818], ["O", 0.6861, 0.7464, 0.8477], ["O", 0.6513, 0.4375, 0.6781], ["O", 0.6308, 0.4005, 0.9012], ["In", 0.6069, 0.5788, 0.7661], ["O", 0.5092, 0.0058, 0.9621], ["O", 0.3258, 0.6755, 0.7361], ["In", 0.4385, 0.2267, 0.7693], ["In", 0.6727, 0.168, 0.9385], ["O", 0.5264, 0.9042, 0.8566], ["O", 0.9991, 0.5138, 0.9598], ["O", 0.7567, 0.1159, 0.6882], ["O", 0.9074, 0.9198, 0.778], ["O", 0.0114, 0.8179, 0.8151], ["O", 0.1628, 0.3401, 0.9637], ["O", 0.8338, 0.6744, 0.6231], ["In", 0.3735, 0.8668, 0.7584], ["O", 0.4398, 0.5643, 0.6875], ["Er", 0.2084, 0.8359, 0.8185], ["O", 0.8547, 0.2583, 0.8492], ["O", 0.7993, 0.9887, 0.9025], ["O", 0.1762, 0.6654, 0.8453], ["O", 0.8495, 0.2923, 0.9087], ["In", 0.325, 0.8048, 0.876], ["O", 0.2318, 0.8107, 0.6928], ["O", 0.4357, 0.9052, 0.8022], ["In", 0.7377, 0.9428, 0.765], ["In", 0.0104, 0.3527, 0.9407], ["O", 0.6586, 0.8207, 0.6258], ["O", 0.9813, 0.5023, 0.6249], ["O", 0.5709, 0.7347, 0.7782], ["O", 0.2791, 0.9706, 0.857], ["O", 0.7825, 0.5198, 0.8522], ["Er", 0.8324, 0.8595, 0.934], ["O", 0.8852, 0.4184, 0.8005], ["O", 0.8406, 0.1808, 0.9611], ["O", 0.2185, 0.8203, 0.9091], ["In", 0.7615, 0.3459, 0.8758], ["O", 0.2002, 0.3177, 0.7346], ["O", 0.0225, 0.4552, 0.7393], ["O", 0.1735, 0.8344, 0.6256], ["O", 0.1123, 0.9634, 0.7387], ["In", 0.3405, 0.9896, 0.939], ["O", 0.5172, 0.0027, 0.6257], ["O", 0.6762, 0.7057, 0.7268], ["In", 0.0015, 0.827, 0.6455], ["O", 0.5151, 0.4317, 0.801], ["O", 0.3326, 0.6746, 0.6272], ["O", 0.3271, 0.1575, 0.624], ["In", 0.5869, 0.1055, 0.7122], ["O", 0.1285, 0.3189, 0.9076], ["O", 0.6569, 0.8165, 0.9605], ["In", 0.8776, 0.8951, 0.8233], ["O", 0.0027, 0.0114, 0.9594], ["In", 0.4873, 0.642, 0.6456], ["Er", 0.3441, 0.8556, 0.6521], ["Er", 0.0515, 0.4498, 0.8273], ["O", 0.8489, 0.1742, 0.6248], ["O", 0.9962, 0.994, 0.6241], ["Er", 0.5176, 0.7641, 0.8196], ["O", 0.5765, 0.934, 0.7379], ["O", 0.6021, 0.2278, 0.7905], ["O", 0.9472, 0.7884, 0.9068], ["In", 0.8448, 0.4416, 0.7594], ["In", 0.0087, 0.3517, 0.6433], ["O", 0.929, 0.6527, 0.6759], ["In", 0.2454, 0.0053, 0.7035], ["In", 0.3751, 0.3844, 0.7088], ["O", 0.5077, 0.0973, 0.9093], ["O", 0.8337, 0.6688, 0.9585], ["In", 0.5127, 0.7462, 0.7122], ["O", 0.4904, 0.4968, 0.9599], ["O", 0.4502, 0.0748, 0.6791], ["In", 0.6994, 0.4242, 0.8139], ["Er", 0.9561, 0.1787, 0.8769], ["O", 0.5109, 0.3976, 0.7407], ["In", 0.6299, 0.8303, 0.8827], ["Er", 0.0684, 0.6134, 0.7042], ["In", 0.9895, 0.7854, 0.7672], ["O", 0.3999, 0.676, 0.8977], ["O", 0.1346, 0.3341, 0.8503], ["Er", 0.0355, 0.6982, 0.9364], ["O", 0.1636, 0.3206, 0.6272], ["O", 0.6702, 0.3335, 0.9611], ["Er", 0.4943, 0.2609, 0.6528], ["O", 0.0238, 0.4125, 0.6839], ["O", 0.9931, 0.0186, 0.8571], ["In", 0.0944, 0.9282, 0.8798], ["O", 0.1657, 0.8526, 0.9636], ["O", 0.7321, 0.9754, 0.8105], ["O", 0.9176, 0.6306, 0.7325], ["O", 0.5861, 0.2309, 0.8491], ["In", 0.0865, 0.1174, 0.7573], ["O", 0.9059, 0.1265, 0.7471], ["O", 0.0873, 0.9802, 0.6756], ["In", 0.4717, 0.6629, 0.9408], ["In", 0.7578, 0.6022, 0.7045], ["In", 0.2054, 0.4857, 0.7556], ["Er", 0.6875, 0.0045, 0.6483], ["In", 0.9109, 0.2596, 0.7153], ["O", 0.3887, 0.5745, 0.8402], ["In", 0.6311, 0.553, 0.8715], ["O", 0.7424, 0.2907, 0.7295], ["O", 0.6353, 0.6669, 0.9094], ["O", 0.4167, 0.3776, 0.8668], ["In", 0.8066, 0.5016, 0.6445], ["In", 0.2926, 0.4695, 0.8787], ["O", 0.1911, 0.4412, 0.7965], ["Er", 0.4248, 0.185, 0.88], ["O", 0.4067, 0.0621, 0.7395], ["O", 0.3374, 0.1595, 0.9613], ["O", 0.5166, 0.8292, 0.6732], ["O", 0.7871, 0.5842, 0.7802], ["Er", 0.3098, 0.3657, 0.8201], ["O", 0.2499, 0.1894, 0.7876], ["O", 0.3167, 0.6682, 0.9611], ["O", 0.4991, 0.4792, 0.6271], ["In", 0.6539, 0.4891, 0.9405], ["O", 0.6658, 0.3228, 0.624], ["O", 0.2302, 0.0984, 0.9048], ["In", 0.1639, 0.1496, 0.647]]}, "definitions": "The barrier for holes is the channel's valence edge less the insulator's, and that for electrons is the insulator's conduction edge less the channel's. By our own rule, the glass's valence edge passes over one filled level for every 20 anions, which in oxides usually puts it 0.2 to 0.7 eV under the highest, and with nitrogen can put it further. Its conduction edge passes over up to as many empty levels that are spread over fewer than ten atoms.", "run_times": ["r²SCAN and HSE06 on the channel's crystal in our DFT code (4 atoms): 11 s on 16 vCPUs (Intel Xeon).", "melt, quench and vibrations of the glass with PET-MAD, 6 runs (110 atoms): 1,863 to 2,086 s each on 4 vCPUs (AMD EPYC).", "r²SCAN relaxation of the glass in our DFT code, 6 runs (110 atoms): 272 to 1,212 s each on 16 vCPUs (Intel Xeon).", "levels of the glass in our DFT code, once with HSE06 and twice with dielectric-dependent PBE0, 6 runs (110 atoms): 610 to 817 s each on 16 vCPUs (Intel Xeon).", "melt and quench of the insulator on the channel with PET-MAD, 10 runs (292 atoms): 490 to 2,083 s each on 16 vCPUs (AMD EPYC, Intel Xeon).", "r²SCAN relaxation of the stack in our DFT code, 10 runs (382 atoms): 544 to 1,823 s each on 16 vCPUs (Intel Xeon)."]}